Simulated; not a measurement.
{"material": "amorphous Si₈₄B₁₆ oxynitride with 59% N", "nominal_atomic_percent": {"B": 6.44, "N": 35.23, "O": 24.49, "Si": 33.84}, "how_its_cells_were_made": "The learned potential PET-MAD-S 1.6 cooled 6 melts of about 98 atoms (starting temperature 4000 to 4300 K) at 110 to 120 K/ps, with its pressure corrected to DFT's, to 45% of their starting temperature, and then to 300 K in a few ps. VASP, in r²SCAN+rVV10 without spin, then relaxed each glass's atoms and volume at 0 K. Springs kept the hot anions from pairing. So fast a quench leaves more disorder than a real glass has, and the composition may really crystallise or unmix.", "caution": "Some of these results are doubtful; see the notes after them.", "cells": 6, "density": {"method": "The volume that VASP's r²SCAN+rVV10 gave after the learned potential's quench.", "known_error": "It was 4% from the measured density (root mean square) in 45 oxide glasses and dense films.", "g_per_cm3": 2.75}, "thermal_conductivity": {"method": "Calculated by the harmonic theory of Allen and Feldman, in r²SCAN+rVV10 without spin, by our plane-wave PAW DFT code. That relaxed each cell's atoms again at its volume, to 0.003 eV/Å, and found its force constants by perturbation theory, at 500 eV and Γ. They were interpolated to 4×4×4 wavevectors, with the long-ranged forces of the Born charges. A mode's diffusivity sums its couplings to the others by the heat flux, and we gave that sum's delta function a Gaussian's standard deviation of 1.8 to 1.9 meV, which is four spacings of the lower half of the modes. The modes have Bose–Einstein statistics, and the structure is frozen at every temperature. Anharmonicity, the long free paths of sound waves, any electrons' heat and a film's interfaces are left out.", "known_error": "It usually reads low, and it failed its check on films. For about 55 bulk oxide glasses at room temperature, it gave a median 0.8 of the measured value, and 0.65 to 1.1 for eight in ten. About a quarter of those were measured as diffusivities, which we multiplied by our own heat capacities. For 19 oxide and nitride films the median was 0.8 too, but that range was 0.5 to 1.6, and it predicted the changes between one laboratory's films no better than assuming none. In–Zn and In–Ga–Zn oxides read 0.45 to 0.75, and no oxide of Hf or Zr could be checked. Other temperatures are nearly unchecked, and the cold values can be much lower still, as Si₃N₄'s was at 100 K.", "numerical_tests": "In tests on three to fourteen oxide cells each, other k-points, a higher cutoff or HSE06 moved the value at 300 K by under 2%. Twice the atoms moved Al₂O₃'s by 2%, and SiO₂'s by −1 ± 8%. VASP's force constants, with our own sum, agreed within 3% in two cells.", "cautions": ["Some of these results are doubtful; see the notes after them."], "at_300_k_w_per_m_k": 1.16, "its_standard_error_over_the_cells": 0.03, "by_cell_at_300_k_w_per_m_k": {"1": 1.18, "2": 1.02, "3": 1.2, "4": 1.16, "5": 1.23, "6": 1.16}, "thermal_diffusivity_at_300_k_mm2_per_s": 0.587, "by_temperature_w_per_m_k": {"100 K": 0.444, "150 K": 0.7, "200 K": 0.896, "250 K": 1.04, "300 K": 1.16, "400 K": 1.31, "500 K": 1.41, "600 K": 1.47}, "notes_on_the_results": {"cautions": ["In every cell, halving or doubling the Gaussian changes the value at 100 K by 10 to 16%."]}}, "minimum_thermal_conductivity": {"method": "Cahill and Pohl's formula, for comparison, with the speeds of sound from Voigt's averages of VASP's r²SCAN+rVV10 elastic constants. For those a learned potential proposed how the ions follow a strain.", "known_error": "For about 75 oxides and nitrides, the value at 300 K was a median 1.0 times the measured one, and 0.7 to 1.6 for eight in ten. Such cells' Young's moduli average about a fifth under the measured ones, so the speeds are probably a tenth low.", "longitudinal_and_transverse_speeds_km_per_s": [8.88, 5.11], "at_300_k_w_per_m_k": 1.5, "at_high_temperature_w_per_m_k": 2.1}, "thermodynamics": {"method": "Our harmonic sums over the same r²SCAN+rVV10 modes of our DFT code, at constant volume.", "known_error": "They weren't checked against measurements. They leave out anharmonicity, expansion, the glass transition and the configurational entropy.", "heat_capacity_j_per_g_k": {"100 K": 0.189, "150 K": 0.344, "200 K": 0.485, "250 K": 0.61, "300 K": 0.717, "400 K": 0.881, "500 K": 0.993, "600 K": 1.07}, "vibrational_entropy_at_300_k_j_per_k_and_mole_of_atoms": 10.7, "zero_point_energy_mev_per_atom": 114.0}, "vibrations": {"method": "Our sums over the same harmonic r²SCAN+rVV10 modes and Allen–Feldman diffusivities of our DFT code, with the cells pooled. A participation ratio is 1 where all atoms share a mode's energy equally.", "known_error": "They weren't checked against measurements. In four cells of various glasses, VASP's wavenumbers agreed within about 5 cm⁻¹ (root mean square). So small a cell describes the lowest band poorly, and overstates a localised mode's participation ratio.", "columns": ["per cent of the modes", "their mean diffusivity in mm²/s", "per cent of the conductivity at 300 K", "their mean participation ratio at Γ", "per cent of the infrared intensity at Γ, by the Born charges of every cell"], "by_wavenumber_per_cm": {"0 to 100": [1.4, 1.86, 8.3, 0.21, 0.0], "100 to 200": [8.5, 0.868, 21.8, 0.45, 0.3], "200 to 300": [11.3, 0.705, 22.0, 0.47, 1.1], "300 to 400": [12.8, 0.614, 19.4, 0.49, 2.8], "400 to 500": [11.5, 0.503, 12.4, 0.47, 6.1], "500 to 600": [7.4, 0.419, 5.6, 0.44, 4.4], "600 to 700": [8.2, 0.352, 4.3, 0.34, 5.3], "700 to 800": [8.2, 0.249, 2.4, 0.31, 10.4], "800 to 900": [7.7, 0.197, 1.4, 0.25, 17.3], "900 to 1000": [7.4, 0.213, 1.1, 0.19, 19.9], "1000 to 1100": [6.7, 0.231, 0.8, 0.19, 12.1], "1100 to 1200": [4.4, 0.212, 0.4, 0.12, 8.4], "1200 to 1300": [2.5, 0.182, 0.1, 0.08, 5.6], "1300 to 1400": [1.0, 0.119, 0.0, 0.04, 2.6], "1400 to 1500": [0.6, 0.069, 0.0, 0.03, 2.4], "1500 to 1600": [0.1, 0.039, 0.0, 0.02, 0.2], "1800 to 1900": [0.1, 0.111, 0.0, 0.02, 0.5], "1900 to 2000": [0.2, 0.031, 0.0, 0.02, 0.8]}}, "dielectric_response": {"method": "Perturbation theory in r²SCAN+rVV10 by our DFT code, on a shifted 2×2×2 mesh, with the ions' part from the harmonic modes at Γ. One soft mode can dominate that part in a cell, so these are medians over every cell.", "known_error": "These weren't themselves checked against measurements. In 356 oxide cells both constants were a median 2% above those of a method in VASP, whose static constant erred by about 25% against measured oxides. That one was 1.6 to 1.8 times too high for five of nine films with much La or Zr, and only 0.4 to 0.6 of the four highest measured constants, those of Nb₂O₅, SrTa₂O₆, LaLuO₃ and a bismuth borate.", "electronic_dielectric_constant": 3.33, "static_dielectric_constant": 6.62, "mean_born_charges_e": {"B": 2.04, "N": -2.22, "O": -1.88, "Si": 3.29}}, "notes_on_the_results": {"caution": ["In these cells, as last relaxed in r²SCAN+rVV10 by our DFT code, boron has only two neighbours within 2 Å at 4 of 38 sites. The learned potential's fast quench often leaves such atoms, which a real glass needn't have. In r²SCAN+rVV10, cells with them typically have a harmonic mode at 1,800 to 2,100 cm⁻¹, which cells without them lack."]}, "run_times": ["r²SCAN+rVV10 relaxation, perturbation theory with a field and Allen–Feldman sums in our DFT code, 6 runs (97 to 102 atoms): 332 to 383 s each on 16 vCPUs (AMD EPYC)."]}